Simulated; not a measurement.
{"formula": "MgHgSe2", "space_group": "P-4m2", "property": "relaxed structure and formation energy", "method": {"name": "r²SCAN+rVV10", "program": "dft", "known_error": "On compounds with a large volume per atom in our tests, it missed measured formation enthalpies by 0.06 eV per atom and volumes by 1.7% on average. Its competing phases and elements may have used one too. Put on one zero, their energies agreed within 0.13 meV per atom in nine of ten, but about one magnetic run in fifty ended in another state."}, "notes": ["A learned potential took the relaxation's first steps, and DFT finished it. No distortion of lower symmetry was looked for, except any that an order of spins or orbitals brings, so the crystal may be unstable against one.", "The values with spin–orbit coupling rest on a further run, with no atom moved. All the others leave it out.", "The hull is built from a list of measured and predicted phases of these elements, in the same method. Most of those were relaxed by a learned potential and then loosely by DFT, which in a few left the potential's cell as it was.", "The formation energy is relative to hcp Mg, solid Hg and trigonal Se.", "Without spin–orbit coupling, a narrow gap in r²SCAN+rVV10 of a compound of Sb, Te, Hg or Tl can be too wide as well as too narrow."], "caution": "Some of these results are doubtful; see the notes after them.", "values": {"formation_energy_eV_per_atom": -0.827, "energy_above_hull_meV_per_atom": 37, "cohesive_energy_eV_per_atom": 2.82, "band_gap_eV": 1.03, "gap_is_direct": true, "least_direct_gap_eV": 1.03, "density_g_per_cm3": 5.79, "volume_Å3_per_atom": 27.44, "magnetic_order": "none", "formation_energy_with_spin_orbit_eV_per_atom": -0.832, "band_gap_with_spin_orbit_eV": 0.93, "least_direct_gap_with_spin_orbit_eV": 0.93, "dimensions_of_bonding": 3, "is_polar": false, "nearest_neighbours_Å": {"Mg–Se": 2.56, "Hg–Se": 2.66}, "neighbours": {"Mg": "4 Se at 2.56 Å [MgSe₄ tetrahedron, angles 107 to 114°]", "Hg": "4 Se at 2.66 Å [HgSe₄ tetrahedron]", "Se": "2 Mg at 2.56 Å and 2 Hg at 2.66 Å"}, "lowest_mixture_of_other_formulas": [{"formula": "HgSe", "space_group": "P3_221", "share_of_atoms": 0.5, "formation_energy_eV_per_atom": -0.254, "structure_is_from": "the Materials Project"}, {"formula": "MgSe", "space_group": "Fm-3m", "share_of_atoms": 0.5, "formation_energy_eV_per_atom": -1.473, "structure_is_from": "the Materials Project"}], "energy_above_that_mixture_meV_per_atom": 37}, "structure": {"cell": {"a": 4.298, "c": 5.941}, "sites": [["Mg", "1a", 0, 0, 0], ["Hg", "1c", 0.5, 0.5, 0.5], ["Se", "2g", 0, 0.5, 0.2355]], "relaxed_in": "r²SCAN+rVV10", "before_relaxation": {"source": "a guess, made by putting other elements into a structure that a learned potential had relaxed, and scaling its cell", "space_group": "P-4m2", "cell": {"a": 4.332, "c": 6.106}, "sites": [["Mg", "1a", 0, 0, 0], ["Hg", "1c", 0.5, 0.5, 0.5], ["Se", "2g", 0, 0.5, 0.2386]]}}, "notes_on_the_results": {"notes": ["Through its 4 Se, Mg shares corners with 4 Mg (Mg–Se–Mg 114°) and 8 Hg. Through its 4 Se, Hg shares corners with 8 Mg and 4 Hg (Hg–Se–Hg 108°).", "The HgSe in the mixture lies 24 meV per atom below its usual form, which is in space group F-43m (COD 9000047).", "Another structure of this formula, one from Alexandria in space group Pmn2_1, lies 2 meV per atom below the crystal, which counts as a tie, and has nearly the same volume.", "No moments survive from a start with parallel spins.", "The band gap is direct, at Γ."]}, "run_times": {"relaxation_and_ground_state": ["The learned potential PET-MAD, first guess at the structure, which DFT may not use (4 atoms): 11 s on 4 vCPUs (AMD EPYC).", "r²SCAN+rVV10 single point, 3 runs (4 atoms): from 7 s (64 k-points) to 11 s (360 k-points) on 4 vCPUs (AMD EPYC), summing to 26 s.", "r²SCAN+rVV10 relaxation (4 atoms, 150 k-points, 5 steps): 10 s on 4 vCPUs (AMD EPYC).", "r²SCAN+rVV10 single point with band energies, 2 runs (4 atoms, 96 k-points): 7 s (bands at 3 k-points) and 14 s (bands at 78 k-points) on 4 vCPUs (AMD EPYC).", "r²SCAN+rVV10+SOC single point with band energies (4 atoms, 64 k-points, bands at 9 k-points): 15 s on 4 vCPUs (AMD EPYC).", "Together these used 5.5 vCPU-minutes."]}}